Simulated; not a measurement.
{"formula": "Mn0.5Cr1.5B", "space_group": "I4/mcm", "property": "random alloy", "of": {"alloy": "(Mn1-xCrx)2B", "x": 0.75}, "method": {"name": "r²SCAN on a special quasirandom cell of 60 atoms, at 0 K and without the entropy of mixing", "program": "The DFT code, and icet 4.0 for the arrangement", "known_error": "We have no test on such alloys, and in our tests on eight alloys of two metals, the mixing energy missed the measured or fitted one by 17 meV per atom on average, and by 48 in Cu–Au."}, "notes": ["In our tests on metals, r²SCAN made strong magnets' moments 14% too large on average, and gave moments to many that have no magnetic order, which can also shift a mixing energy.", "r²SCAN puts the magnetic metals Cr, Fe and Co too low in energy beside many of their compounds, so one that has been made can seem unstable, most of all where that element is among its competing phases. In our tests, the formation energies of CoSb, Co₂P, Zr₂Co, HfCo₂, FeGe, FeSi and Cr₃Si lay about 0.1 to 0.2 eV per atom above measured ones, but those of Pt's alloys with Cr or Fe (CrPt₃, FePt, FePt₃ and Fe₃Pt) lay about as far below."], "structure": {"cell": {"a": 5.129, "c": 4.253}, "sites": [[{"Mn": 0.25, "Cr": 0.75}, "8h", 0.1657, 0.6657, 0], ["B", "4a", 0, 0, 0.25]], "relaxed_in": "r²SCAN", "starting_structure": "one between the relaxed Mn2B and Cr2B, both begun in the structure of Mn2B, which is a measured one from the Crystallography Open Database"}, "values": {"mixing_energy_meV_per_atom": 8.4, "interaction_parameter_eV_per_shared_site": 0.067, "formation_energy_eV_per_atom": -0.223, "net_spin_moment_μB_per_atom": null, "mean_sizes_of_spin_moments_in_atomic_spheres_μB": {"Mn": 2.06, "Cr": 0.56}, "density_g_per_cm3": 6.9, "volume_Å3_per_atom": 9.32, "volume_above_vegards_law_percent": 1.2}, "ground_state": {"method": "r²SCAN", "program": "dft", "energy_above_hull_meV_per_atom": 75}, "notes_on_the_results": {"notes": ["Among measured and predicted phases the hull is of CrB (I4_1/amd), MnB (Pnma) and Cr, and lies 67 meV per atom below the end members in this structure, from which the mixing energy is taken.", "The mixing energy takes the end members on the cell's own k-points, and would be 8.4 meV per atom with them on their usual meshes. In our tests on small cells of metals, the k-points left errors of up to 4 meV per atom in the mixing energy.", "The cell's spins were started in the ferrimagnetic order that was found for Mn2B. No other start was tried, so a lower state may exist, and a real alloy's spins may be disordered. The mixing energy is taken from each end member's own lowest state, which for Cr2B has no moments.", "The cell's net moment of 0.05 μB per atom doesn't count as a value, since it depends on how this one arrangement shares the atoms between the two directions of spin.", "The structure is the supercell's average, in Mn2B's symmetry, and the atoms lie up to 0.09 Å from its sites. A learned potential took the relaxation's first steps, and DFT finished it.", "The formation energy is relative to antiferromagnetic δ-Mn (lower in r²SCAN than its usual form), antiferromagnetic bcc Cr and α-rhombohedral B."]}, "run_times": {"this_property": ["r²SCAN single point, 23 runs: from 4 s (6 atoms, 768 k-points, light settings) to 34 s (6 atoms, 12×12×12 k-mesh, spin-polarised) on 4 vCPUs (AMD EPYC), summing to 3.9 min.", "r²SCAN single point (12 atoms, 384 k-points, spin-polarised, light settings): 6 s on 16 vCPUs (AMD EPYC).", "r²SCAN relaxation (6 atoms, 9×9×9 k-mesh, spin-polarised, 10 steps): 15 s on 4 vCPUs (AMD EPYC).", "r²SCAN relaxation, 4 runs (6 atoms, spin-polarised): from 6 s (9×9×9 k-mesh, 8 steps) to 13 s (9×9×9 k-mesh, 7 steps) on 16 vCPUs (AMD EPYC), summing to 33 s.", "r²SCAN single point with band energies (6 atoms, 12×12×12 k-mesh, bands at 621 k-points, spin-polarised): 18 s on 16 vCPUs (AMD EPYC).", "The learned potential PET-OMat, first guess at the structure, which DFT may not use (6 atoms): 12 s on 4 vCPUs (AMD EPYC).", "r²SCAN single point, 19 runs: from 9 s (6 atoms, 768 k-points, spin-polarised, light settings) to 32 s (12 atoms, 384 k-points, spin-polarised, light settings) on 4 vCPUs (Intel Xeon), summing to 5.9 min.", "r²SCAN single point, 3 runs: from 9 s (6 atoms, 1,800 k-points) to 14 min (60 atoms, 180 k-points, spin-polarised) on 16 vCPUs, summing to 15 min.", "r²SCAN relaxation, 2 runs (6 atoms, 9×9×9 k-mesh): 12 s (8 steps) and 13 s (4 steps) on 4 vCPUs (Intel Xeon).", "r²SCAN relaxation, 5 runs (spin-polarised): from 9 s (12 atoms, 300 k-points, 9 steps) to 11 min (60 atoms, 75 k-points, 6 steps) on 16 vCPUs, summing to 12 min.", "r²SCAN single point with band energies (6 atoms, 768 k-points, bands at 349 k-points): 30 s on 4 vCPUs (Intel Xeon).", "The learned potential PET-OMat, relaxations of the shaken end members, with the choice of their supercell (60 atoms): 21 s on 4 vCPUs (AMD EPYC).", "icet and the learned potential PET-OMat, search for a special quasirandom structure, and its relaxation to start DFT from (60 atoms): 23 s on 4 vCPUs (AMD EPYC).", "Together these used 8.0 vCPU-hours.", "Its runs, timed or not, include those on its pure end members."]}}